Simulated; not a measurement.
{"formula": "Pu4ZrO10", "space_group": "R-3m", "property": "electric field gradients and quadrupole couplings", "method": {"name": "r²SCAN+U (U = 1 eV on Pu)", "program": "dft", "known_error": "In our tests on 74 crystals, none a known magnet or with a U, 83 quadrupole couplings lay typically 10% from the measured ones, but small ones can be far off, and in four salts with nearly degenerate d orbitals Fe's Mössbauer splittings were mostly 1.6 to 3 times too large."}, "notes": ["The gradients are for atoms at rest. Vzz is the tensor's principal value of largest size. A coupling is the size of eQVzz/h, for the isotope's tabulated quadrupole moment Q (Stone, IAEA, INDC(NDS)-0833, 2021). A site's number counts its element's sites in the structure's order.", "Spin–orbit coupling is left out, which can move the gradients at and beside Pu. In our tests it moved some heavy elements' by next to nothing, and Bi's in Bi₂Se₃ by over half.", "The gradients are those of the magnetic state, whose order, uneven filling of the orbitals or slight distortion can give a site a gradient or an asymmetry that the structure's symmetry forbids. Where it makes a site's atoms differ, the largest is given. An NQR line leaves out the hyperfine field of that order, which would split it.", "The remaining notes are on the crystal's structure and ground state.", "r²SCAN+U can choose the wrong magnetic order, or give one to a crystal that really has none."], "caution": "Some of these results are doubtful; see the notes after them.", "structure": {"cell": {"a": 3.791, "c": 46.175}, "sites": [["Pu", "6c", 0, 0, 0.2011], ["Pu", "6c", 0, 0, 0.3973], ["Zr", "3a", 0, 0, 0], ["O", "6c", 0, 0, 0.0465], ["O", "6c", 0, 0, 0.1489], ["O", "6c", 0, 0, 0.2524], ["O", "6c", 0, 0, 0.3475], ["O", "6c", 0, 0, 0.4487]], "relaxed_in": "r²SCAN+U (U = 1 eV on Pu)", "starting_structure": "a calculated one from the Alexandria database"}, "values": {"sites": {"Pu1": {"Vzz_1e21_V_per_m2": null}, "Pu2": {"Vzz_1e21_V_per_m2": null}, "Zr": {"Vzz_1e21_V_per_m2": -6.1, "asymmetry": 0.1, "isotope": "91Zr", "quadrupole_coupling_size_MHz": 26.0, "highest_NQR_line_MHz": 7.77}, "O1": {"Vzz_1e21_V_per_m2": -0.96, "asymmetry": 0.56, "Vzz_axis": "at 37° to its shortest bond (to Zr)", "isotope": "17O", "quadrupole_coupling_size_MHz": 0.595, "highest_NQR_line_MHz": 0.169}, "O2": {"Vzz_1e21_V_per_m2": -0.63, "asymmetry": 0.04, "Vzz_axis": "along c (towards a neighbouring Pu)", "isotope": "17O", "quadrupole_coupling_size_MHz": 0.388, "highest_NQR_line_MHz": 0.116}, "O3": {"Vzz_1e21_V_per_m2": -1.21, "asymmetry": 0.45, "Vzz_axis": "at 86° to its shortest bond (to Pu)", "isotope": "17O", "quadrupole_coupling_size_MHz": 0.747, "highest_NQR_line_MHz": 0.216}, "O4": {"Vzz_1e21_V_per_m2": -0.6, "asymmetry": 0.95, "Vzz_axis": "at 72° to its shortest bond (to Zr)", "isotope": "17O", "quadrupole_coupling_size_MHz": 0.373, "highest_NQR_line_MHz": 0.1}, "O5": {"Vzz_1e21_V_per_m2": 0.45, "asymmetry": 0.1, "Vzz_axis": "at 78° to its shortest bond (to Pu)", "isotope": "17O", "quadrupole_coupling_size_MHz": 0.279, "highest_NQR_line_MHz": 0.083}}}, "ground_state": {"method": "r²SCAN+U", "program": "dft", "energy_above_hull_meV_per_atom": 29, "magnetic_order": "antiferromagnetic"}, "notes_on_the_results": {"notes": ["In 10²¹ V/m², Vzz comes out as +15.0 (asymmetry 0.05) at Pu1 and +9.95 (asymmetry 0.44) at Pu2. That isn't given as a value, since the f shell may be partly filled, and this calculation can't be relied on for which of its orbitals are filled.", "By Löwdin's projections, O1's p orbital along the axis of Vzz holds 1.65 electrons, and the two across it 1.62 each on average; O2's p orbital along the axis of Vzz holds 1.62 electrons, and the two across it 1.60 each on average; O3's p orbital along the axis of Vzz holds 1.64 electrons, and the two across it 1.60 each on average. These counts move charge from anions to cations, so they compare only between sites with like neighbours, and to about 0.03 electron. In our tests an imbalance of under 0.2 electron followed the gradient poorly.", "Where the asymmetry is near 1, Vzz's sign and axis say little.", "The remaining notes are on the crystal's structure and ground state.", "The ground state's moments on plutonium are the spins alone, without the orbital moments that spin–orbit coupling brings. The real moments on plutonium, and their order, may be quite different, or they may vanish.", "In rougher runs, whose k-points may differ, another magnetic order lies only 2.6 meV per Pu above the one that is given, and has a gap in r²SCAN+U that is about 0.4 eV wider.", "An order of the f orbitals shifts atoms by up to 0.06 Å, which is averaged out in the structure that is given.", "The electrons with a U may settle in several states, and this is the lowest that a search found in this cell."]}, "run_times": {"this_property": ["r²SCAN+U single point with electric field gradients (15 atoms, 200 k-points, spin-polarised): 5.8 min on 16 vCPUs (Intel Xeon).", "r²SCAN+U single point (15 atoms, 200 k-points, spin-polarised): 5.1 min on 16 vCPUs (Intel Xeon).", "Together these used 2.9 vCPU-hours."]}}